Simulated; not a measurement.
{"formula": "ZnSe", "space_group": "R3m", "property": "band gap under pressure", "method": {"name": "r²SCAN, from cells of slightly less and more volume with the shape and atoms relaxed, at 0 K", "program": "dft", "known_error": "In our tests of r²SCAN on nine mostly stiff crystals without moments, the gap's dE/d ln V was on average 1.0 eV from the measured one and its dE/dP 7 meV per GPa, though a soft crystal's error per GPa can be many times that."}, "notes": ["The remaining notes are on the crystal's structure and ground state.", "The gap in r²SCAN is typically 20 to 30% too narrow, by our tests."], "structure": {"cell": {"a": 4.002, "c": 29.531}, "sites": [["Zn", "3a", 0, 0, 0], ["Zn", "3a", 0, 0, 0.2224], ["Zn", "3a", 0, 0, 0.4446], ["Se", "3a", 0, 0, 0.0833], ["Se", "3a", 0, 0, 0.3054], ["Se", "3a", 0, 0, 0.5279]], "relaxed_in": "r²SCAN", "starting_structure": "a calculated one from the Alexandria database"}, "values": {"gap_slope_with_pressure_meV_per_GPa": 66.1, "gap_slope_with_log_volume_eV": -4.3, "least_direct_gap_slope_with_log_volume_eV": -4.3, "hydrostatic_bulk_modulus_GPa": 65.0}, "measured": ["Measured on ZnSe (F-43m): bulk modulus 64.57 GPa.", "Measured on ZnSe (zincblende, F-43m): bulk modulus 62 GPa (ultrasonic).", "Measured on ZnSe (zincblende, F-43m): bulk modulus 60 GPa.", "Measured on ZnSe (F-43m): pressure slope of the gap 70 meV/GPa (direct gap E0).", "Measured on ZnSe (zincblende, F-43m): pressure slope of the gap 70 meV/GPa (direct gap).", "Measured on ZnSe (zincblende, F-43m): pressure slope of the gap 70 meV/GPa."], "ground_state": {"method": "r²SCAN", "program": "dft", "energy_above_hull_meV_per_atom": 0, "band_gap_eV": 1.9, "magnetic_order": "none"}, "notes_on_the_results": {"notes": ["With 2% less and more volume (steps of 0.02 in ln V), and the shape and atoms relaxed, the pressure changes by +1.36 and −1.24 GPa, which is a bulk modulus of 65.0 GPa. Each 1% of volume changes a by 0.34% and c by 0.32%.", "The r²SCAN gap changes by +87 meV when squeezed and by −85 meV when stretched, so dE/d ln V is −4.30 eV and dE/dP is 66.1 meV per GPa.", "The gap stays direct, so the least direct gap has nearly the same slope."]}, "run_times": {"this_property": ["r²SCAN relaxation in a fixed cell, 5 runs (6 atoms, 392 k-points): from 13 s (1 step) to 41 s (4 steps) on 4 vCPUs (Intel Xeon), summing to 2.1 min.", "r²SCAN single point with band energies, 3 runs (6 atoms, 100 k-points): from 8 s (bands at 39 k-points) to 8 s (bands at 41 k-points) on 4 vCPUs (Intel Xeon), summing to 24 s.", "Together these used 10 vCPU-minutes."]}}